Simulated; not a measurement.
{"formula": "LaLuO3", "space_group": "Pnma", "property": "elastic stiffness", "method": {"name": "r²SCAN, from the stresses under strains of about 1% with the atoms relaxed, at 0 K", "program": "dft", "known_error": "In our tests of r²SCAN on semiconductors and insulators without moments, the bulk modulus was typically 6% from the measured one (167 crystals), and the shear modulus 4%, mostly too high (57)."}, "notes": ["The constants are the independent ones, in Voigt's notation, with x along a and y in the plane of a and b.", "The first three moduli are a polycrystal's, as Hill's means of Reuss's and Voigt's bounds, and they give the sound speeds and the Debye temperature. The hydrostatic bulk modulus is a single crystal's, in the limit of zero pressure. The minimum conductivity is Cahill's estimate of what vibrations alone would carry in the same solid fully disordered, at high temperature, and isn't the crystal's.", "An elastically stable crystal can still have unstable vibrations.", "The remaining notes are on the crystal's structure and ground state.", "The gap in r²SCAN is typically 20 to 30% too narrow, by our tests."], "values": {"bulk_modulus_GPa": 155, "shear_modulus_GPa": 74.7, "young_modulus_GPa": 193, "poisson_ratio": 0.29, "elastically_stable": true, "elastic_constants_GPa": {"C11": 267, "C12": 102, "C13": 118, "C22": 224, "C23": 105, "C33": 261, "C44": 73.5, "C55": 75.6, "C66": 83.0}, "density_g_per_cm3": 8.21, "hydrostatic_bulk_modulus_GPa": 154, "bulk_modulus_bounds_GPa": [154, 156], "shear_modulus_bounds_GPa": [74.5, 74.9], "universal_anisotropy_index": 0.04, "bulk_over_shear_modulus": 2.07, "young_moduli_along_x_y_z_GPa": [197, 168, 190], "linear_compressibilities_along_x_y_z_per_TPa": [1.86, 2.74, 1.89], "longitudinal_sound_speed_km_per_s": 5.57, "transverse_sound_speed_km_per_s": 3.02, "mean_sound_speed_km_per_s": 3.37, "debye_temperature_K": 410, "minimum_lattice_thermal_conductivity_W_per_m_K": 1.1}, "structure": {"cell": {"a": 6.007, "b": 8.373, "c": 5.819}, "sites": [["La", "4c", 0.049, 0.25, 0.4856], ["Lu", "4a", 0, 0, 0], ["O", "4c", 0.4496, 0.25, 0.6199], ["O", "8d", 0.1964, 0.5637, 0.6947]], "relaxed_in": "r²SCAN", "starting_structure": "a calculated one from the Materials Project"}, "ground_state": {"method": "r²SCAN", "program": "dft", "energy_above_hull_meV_per_atom": 0, "magnetic_order": "none"}, "run_times": {"this_property": ["r²SCAN relaxation in a fixed cell for the elastic constants, 7 runs (20 atoms, 72 k-points): from 21 s (3 steps) to 79 s (6 steps) on 16 vCPUs, summing to 4.0 min."]}}